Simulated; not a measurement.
{"formula": "Ba3Ca2Sb4", "space_group": "C2/m", "property": "plasma frequency and Fermi velocity", "method": {"name": "r²SCAN+rVV10", "program": "The DFT code and BoltzTraP2 26.3.1", "known_error": "In our tests on 28 metals, its plasma frequencies missed the measured ones by 13% in the median and were mostly too high, most of all in the magnets Fe and FeSn, at 1.7 and 2.6 times the measured."}, "notes": ["BoltzTraP2 interpolated the bands from 463 irreducible k-points. The sums over the Fermi surface are at 300 K, without spin–orbit coupling. The plasma frequency is Drude's, unscreened. All electrons are taken to have one mean free path λ, which isn't calculated. Correlations that make electrons heavier are left out."], "caution": "Some of these results are doubtful; see the notes after them.", "values": {"plasma_frequency_eV": 0.49, "rms_fermi_velocity_1e5_m_per_s": 2.35, "resistivity_times_mean_free_path_1e-16_ohm_m2": 532, "lowest_plasma_frequency_eV": 0.15, "highest_plasma_frequency_eV": 0.71, "resistivity_times_mean_free_path_along_best_axis_1e-16_ohm_m2": 296, "resistivity_times_mean_free_path_along_worst_axis_1e-16_ohm_m2": null}, "structure": {"cell": {"a": 18.138, "b": 5.242, "c": 7.673, "beta": 109.14}, "sites": [["Ba", "2a", 0, 0, 0], ["Ba", "4i", 0.1378, 0, 0.5683], ["Ca", "4i", 0.3298, 0, -0.0023], ["Sb", "4i", 0.2133, 0, 0.2121], ["Sb", "4i", 0.4982, 0, 0.3127]], "relaxed_in": "r²SCAN+rVV10", "starting_structure": "a calculated one from the Alexandria database"}, "ground_state": {"method": "r²SCAN+rVV10", "program": "dft", "energy_above_hull_meV_per_atom": 69, "magnetic_order": "none"}, "notes_on_the_results": {"notes": ["The plasma frequency is 0.71 eV at 2° from c, 0.46 along b and 0.15 at 2° from the normal to the bc plane, with a root mean square of 0.49. On their own k-mesh, these sums have 0.065 states per eV and atom at the Fermi level.", "The resistivity times λ is 296 × 10⁻¹⁶ Ω m² at 2° from c, 515 along b and 3100 at 2° from the normal to the bc plane, with a harmonic mean of 532. A product of over 999 isn't given as a value, since it is only rough, and the k-mesh's noise can make it far too low.", "A plasma frequency under 0.2 eV may be mostly the k-mesh's noise.", "In this method it has few carriers, whose number rests on a slight overlap of the bands, so these figures are only rough.", "The remaining notes are on the crystal's structure and ground state.", "The ground state's bands, in r²SCAN+rVV10, touch or overlap only slightly, and that functional can close a real gap."]}, "run_times": {"this_property": ["r²SCAN+rVV10 single point with band energies, 5 runs (9 atoms, 64 k-points): from 9 s (bands at 70 k-points) to 22 s (bands at 463 k-points) on 16 vCPUs (AMD EPYC), summing to 74 s.", "BoltzTraP2, band interpolation and Boltzmann transport, 3 runs (9 atoms, 4 bands): from 3 s (70 irreducible k-points) to 4 s (463 irreducible k-points) on 4 vCPUs (AMD EPYC), summing to 10 s.", "Together these used 20 vCPU-minutes."]}}